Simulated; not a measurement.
{"formula": "AgAs", "space_group": "P2_12_12_1", "property": "relaxed structure and formation energy", "method": {"name": "r²SCAN", "program": "dft", "known_error": "On compounds other than oxides and halides in our tests, it missed measured formation enthalpies by 0.06 eV per atom and volumes by 1.6% on average. Its competing phases and elements may have used any of our builds. Put on one zero, their energies agreed within 0.13 meV per atom in nine of ten, but about one magnetic run in fifty ended in another state."}, "notes": ["A learned potential took the relaxation's first steps, and DFT finished it. No distortion of lower symmetry was looked for, except any that an order of spins or orbitals brings, so the crystal may be unstable against one.", "The hull is built from a list of measured and predicted phases of these elements, in the same method. Most of those were relaxed by a learned potential and then loosely by DFT, which in a few left the potential's cell as it was.", "In our tests the cohesive energies of 22 transition metals missed by 0.4 eV per atom on average, and a compound carries its elements' errors in proportion.", "The states at the Fermi level are averaged over about 0.1 eV.", "A label such as Ag1 counts that element's sites, in the structure's order.", "The formation energy is relative to fcc Ag and black As (not its usual form)."], "values": {"formation_energy_eV_per_atom": 0.089, "energy_above_hull_meV_per_atom": 89, "cohesive_energy_eV_per_atom": 2.78, "band_gap_eV": 0.0, "states_at_fermi_level_per_eV_per_atom": 0.06, "unenhanced_sommerfeld_coefficient_mJ_per_K2_per_mol_of_atoms": 0.14, "density_g_per_cm3": 7.41, "volume_Å3_per_atom": 20.49, "magnetic_order": "none", "dimensions_of_bonding": 3, "is_polar": false, "nearest_neighbours_Å": {"As–As": 2.48, "Ag–As": 2.62}, "neighbours": {"Ag1": "5 As (3 at 2.62 to 2.73 and 2 at 3.30 to 3.47 Å) and 3 Ag (1 at 2.72, 1 at 2.77 and 1 at 2.87 Å) [1 more As at 3.64 Å]", "Ag2": "4 As (3 at 2.68 to 2.89 and 1 at 3.45 Å) and 5 Ag at 2.72 to 2.89 Å [2 more As at 3.75 to 3.82 Å]", "As1": "2 As at 2.48 and 2.49 Å and 3 Ag (1 at 2.62, 1 at 2.73 and 1 at 2.89 Å)", "As2": "2 As at 2.48 and 2.49 Å and 6 Ag (3 at 2.63 to 2.87 and 3 at 3.30 to 3.47 Å)"}, "lowest_mixture_of_other_formulas": [{"formula": "Ag", "share_of_atoms": 0.5}, {"formula": "As", "share_of_atoms": 0.5}], "energy_above_that_mixture_meV_per_atom": 89}, "structure": {"cell": {"a": 4.69, "b": 7.582, "c": 9.218}, "sites": [["Ag", "4a", 0.1532, 0.0325, 0.3093], ["Ag", "4a", 0.1487, 0.8138, 0.0755], ["As", "4a", 0.0078, 0.2599, 0.8288], ["As", "4a", 0.2445, 0.5497, 0.5079]], "relaxed_in": "r²SCAN", "before_relaxation": {"source": "a calculated one from the Alexandria database", "space_group": "P2_12_12_1", "cell": {"a": 4.684, "b": 7.571, "c": 9.441}, "sites": [["Ag", "4a", 0.1328, 0.0358, 0.3077], ["Ag", "4a", 0.1905, 0.818, 0.0758], ["As", "4a", 0.0098, 0.261, 0.8287], ["As", "4a", 0.2281, 0.5459, 0.5043]]}}, "notes_on_the_results": {"notes": ["Through its 5 As, Ag1 shares edges with 3 Ag, and corners with 13 Ag (Ag–As–Ag 60 to 157°). Through its 4 As, Ag2 shares edges with 5 Ag, and corners with 7 Ag (Ag–As–Ag 60 to 135°).", "Another structure of this formula, one from the Materials Project in space group Pmmm, lies 125 meV per atom above the crystal.", "No lower state came from starting with parallel spins.", "It has no gap, as the valence and conduction bands overlap, by at least 0.26 eV."]}, "run_times": {"relaxation_and_ground_state": ["The learned potential PET-MAD, first guess at the structure, which DFT may not use (16 atoms): 15 s on 4 vCPUs (AMD EPYC).", "r²SCAN single point, 2 runs (16 atoms): 31 s (108 k-points, light settings) and 40 s (45 k-points, spin-polarised) on 4 vCPUs (Intel Xeon).", "r²SCAN single point, 3 runs (16 atoms): from 11 s to 19 s (both of those: 108 k-points, spin-polarised, light settings) on 16 vCPUs, summing to 46 s.", "r²SCAN relaxation (16 atoms, 120 k-points, 7 steps): 34 s on 16 vCPUs (Intel Xeon).", "r²SCAN single point with band energies, 3 runs (16 atoms, 144 k-points): from 13 s (bands at 14 k-points) to 2.7 min (bands at 408 k-points) on 16 vCPUs, summing to 3.6 min.", "r²SCAN single point with band energies (16 atoms, 144 k-points, bands at 10 k-points): 44 s on 4 vCPUs (Intel Xeon).", "Together these used 87 vCPU-minutes."]}}